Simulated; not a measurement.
{"formula": "Cs2CuNbS4", "space_group": "Fddd", "property": "effective masses", "method": {"name": "r²SCAN+rVV10 without spin–orbit coupling or phonons, as the bare bands' conductivity masses, averaged over each edge's carriers at 300 K", "program": "The DFT code and BoltzTraP2 26.3.1", "known_error": "In our tests against HSE06 with spin–orbit coupling, r²SCAN's mean masses were 8% off for the electrons of 12 semiconductors and 13% off for the holes of nine, which were mostly too light."}, "notes": ["A carrier's mass is the harmonic mean over directions.", "The distance to the next band is the least at one k-point, among the states within 0.1 eV of the edge.", "Coordinates of k are in the reciprocal axes of the conventional cell.", "The remaining notes are on the crystal's structure and ground state.", "r²SCAN+rVV10 puts Cu's and Ag's filled d levels too high, so such a compound's gap is typically 0.6 to 1.1 eV too narrow, and can close."], "values": {"electron_mass_mₑ": 2.5, "electron_masses_by_direction_mₑ": {"along a": 1.3, "along b": 4.0, "along c": 5.4}, "electron_density_of_states_mass_mₑ": 3.1, "effective_density_of_conduction_states_at_300_K_per_cm3": 1.4e+20, "conduction_bottom_at": "Γ", "distance_to_the_next_conduction_band_eV": 0.0, "hole_mass_mₑ": 2.9, "hole_masses_by_direction_mₑ": {"along a": 1.1, "along b": 8.1, "along c": 32}, "hole_density_of_states_mass_mₑ": 7.7, "effective_density_of_valence_states_at_300_K_per_cm3": 5.4e+20, "valence_top_at": "near k = (0.56, 0, 0.11)", "distance_to_the_next_valence_band_eV": 0.0}, "structure": {"origin_choice": 2, "cell": {"a": 5.589, "b": 13.998, "c": 24.602}, "sites": [["Cs", "16g", 0.125, 0.125, 0.4475], ["Cu", "8a", 0.125, 0.125, 0.125], ["Nb", "8b", 0.125, 0.125, 0.625], ["S", "32h", 0.1205, 0.2819, 0.9274]], "relaxed_in": "r²SCAN+rVV10", "starting_structure": "a calculated one, made by putting other elements into a structure from the Materials Project or the Crystallography Open Database and relaxing it with the learned potential PET-OMat"}, "ground_state": {"method": "r²SCAN+rVV10", "program": "dft", "energy_above_hull_meV_per_atom": 0, "magnetic_order": "none"}, "run_times": {"this_property": ["r²SCAN+rVV10 single point with band energies, 6 runs (16 atoms, 20 k-points): from 9 s (bands at 30 k-points) to 46 s (bands at 320 k-points) on 16 vCPUs, summing to 2.5 min.", "r²SCAN+rVV10 single point with band energies (16 atoms, 20 k-points, bands at 1 k-point): 11 s on 4 vCPUs (AMD EPYC).", "BoltzTraP2, band interpolation and Boltzmann transport (16 atoms, 11 bands, 440 irreducible k-points): 18 s on 4 vCPUs (Intel Xeon).", "Together these used 42 vCPU-minutes."]}}